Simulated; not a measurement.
{"formula": "HfPdPt6", "space_group": "P4/mmm", "property": "orbital make-up of the electronic states", "method": {"name": "r²SCAN, with Löwdin's projections of the states", "program": "our DFT code", "known_error": "In our tests on 61 crystals, our DFT code and VASP agreed within 0.05 eV on a centre and 1 point on a share nine times in ten, but another choice of orbitals often changes a share by 10 to 60% of itself, and typically moves a centre by 0.1 eV, or by 0.3 for an early metal's d and 0.7 for a metal's p."}, "notes": ["Our DFT code projects the states on free atoms' orbitals, made orthogonal by Löwdin's method, and our own script averages over energy, so counts and shares are approximate.", "A shell's centre is the mean energy of the middle 80% of its filled states, over all its element's atoms, and its marks are the means around their 10% and 90% points. Its count includes its share of the bonds, so a formally empty shell has one too.", "Energies are from the Fermi level, and states are counted down to −12 eV, or −17 for Hf 5d. A shell may have gaps between its marks, so its centre is a mean and needn't be a level. Weight in a distant band can pull a mark far out, and the centre too.", "Densities of states are of both spins, and are converged to about 5%, except beside narrow peaks and in dips. Those at the Fermi level are averaged over about 0.1 eV, so beside a steep edge they take in its tail.", "The rest of the states lies in shells that aren't named, such as most elements' outer s, or in no orbital, as between the atoms. Most metals' empty p shells aren't projected on, so their neighbours' counts and shares take in part of that weight.", "These states are calculated without spin–orbit coupling, which would split Hf 5d and Pt 5d."], "structure": {"cell": {"a": 5.609, "c": 3.976}, "sites": [["Hf", "1a", 0, 0, 0], ["Pd", "1c", 0.5, 0.5, 0], ["Pt", "2f", 0, 0.5, 0], ["Pt", "4k", 0.2502, 0.2502, 0.5]], "relaxed_in": "r²SCAN", "starting_structure": "a calculated one from the Alexandria database"}, "values": {"filled_shells": {"Hf 5d": {"electrons_per_atom": 2.9, "centre_eV": -3.78, "lower_mark_eV": -6.3, "upper_mark_eV": -1.0}, "Pd 4d": {"electrons_per_atom": 9.3, "centre_eV": -2.49, "lower_mark_eV": -5.3, "upper_mark_eV": -0.5}, "Pt 5d": {"electrons_per_atom": 8.9, "centre_eV": -3.41, "lower_mark_eV": -5.8, "upper_mark_eV": -0.9}}, "states_at_the_fermi_level_per_eV_per_atom": 0.85, "mean_states_per_eV_per_atom_in_ranges_from_the_fermi_level": {"−1.5 to 0 eV": 1.14, "−0.3 to 0 eV": 0.97, "0 to 0.3 eV": 0.69, "0 to 1.5 eV": 0.34}, "shares_at_the_fermi_level_percent": {"Pt 5d": 82, "Pd 4d": 9, "Hf 5d": 2, "the rest": 7}, "states_at_the_fermi_level_per_eV_per_atom_of_its_element": {"Hf 5d": 0.16, "Pd 4d": 0.59, "Pt 5d": 0.94}}, "ground_state": {"method": "r²SCAN", "program": "our DFT code", "energy_above_hull_meV_per_atom": 0, "magnetic_order": "none"}, "notes_on_the_results": {"notes": ["Within 1.5 eV of the Fermi level the density of states, per eV and atom and averaged over about 0.1 eV, is highest (1.45) at −0.50 eV. Within 1.5 eV of the Fermi level it is lowest (0.10) at +1.40 eV."]}, "run_times": {"this_property": ["Our DFT code, r²SCAN single point with density of states (8 atoms, 441 k-points, 2,448-point k-mesh for the density of states): 18 s on 16 vCPUs (AMD EPYC)."]}}